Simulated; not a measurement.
{"step": "NH* → H* + N*", "covered_by": "AlCl*, 6 in the cell, or 6.6 a nm²", "face": "CoAl(110)", "about": "Part of a network of reactions for the thermal atomic layer deposition of CoAl on itself. The slab was cut from the crystal at rev-vdW-DF2's lattice (a = 2.839 Å), and is 6.2 Å thick, with its lowest 50% of atoms held and Al and Co outermost. It's the face that NiAl and RhAl have lowest in rev-vdW-DF2, and its surface energy is 5% above that of CoAl's own lowest, (210), at the middle of the film's range of chemical potentials. In rev-vdW-DF2's tests of this slab with Cl, CO and an adatom, a finer k-mesh than the energies' moved an energy of adsorption by up to 0.02 eV (0.8%), a wider cell (where the site was the same) by 0.006 eV (0.3%), and more held layers by 0.04 eV (1.9%), where the percentages are of those energies' mean size. The clean slab has no moment in rev-vdW-DF2, but r²SCAN+rVV10 has a magnetic state that is 41 meV an atom lower, which isn't used.", "method": "Plane-wave PAW DFT in our DFT code. rev-vdW-DF2 made the structures and vibrations, from starts that learned potentials proposed, and r²SCAN+rVV10, optB88-vdW and RPBE are single points on those structures. optB88-vdW is close kin to rev-vdW-DF2, so their agreement shows little. RPBE has no dispersion, so it binds large fragments too weakly, to the slab and to each other. A star marks what is adsorbed. Energies are electronic, with no zero-point energy unless they say so. PET-MAD ran with D3 dispersion. The slab is Al32Co32, with its lowest 32 atoms held, in a cell of 0.91 nm² by 22.5 Å, with a dipole correction. Its k-mesh is 2×2 shifted for structures and 3×3 shifted for energies, which are extrapolated from a Gaussian smearing of 0.2 eV. Each energy had a search for lower electronic states. rev-vdW-DF2's also tested for a magnet, and the other methods have spin only where it found one. In a bond or a structure the slab's atoms are marked (s) and the layer's (l), and z is from the slab's highest atom under the layer alone. Atoms count as bonded within 1.22 times the sum of their covalent radii plus 0.1 Å, and hollows of different stacking aren't told apart. Wavenumbers are with the slab held still, so by the reduced mass the stretch of a bond to one of its atoms is too low, by up to about half where that atom is much the lighter. The layer is held still too, so the stretch of a heavy atom's bond to one of its light atoms can be several times too low. The layer's copies are spectators, and whatever the equation names is added to them. Every structure has that same count, which stay whole on the slab but are arranged anew, and its energy is taken against the layer alone, as its own search arranged it, which needn't be the lowest way. What is added can squeeze the spectators into the rest of a small cell, which can cost more than on a wide face at this coverage. Only a metal atom that is added, bare or in a complex, may bond to spectators, and not if one of its ligands is their like. Any other bond to one counts as another species, and so as another step. Whether such a layer would form, or last at a process's temperature, isn't tested here. Each reactant and product is at its lowest found, in a cell of its own with the whole layer.", "the_layer_alone_in_rev-vdW-DF2": {"copies_by_their_bonds": {"Al to 2 Al and 2 Co": 6}, "contacts_of_bonding_length_between_copies": {"Al–Cl": 6, "Al–Al": 4}}, "search": "The learned potential PET-MAD began 18 scans and 40 guesses with the bonds half made, tried tops in 112 further arrangements of the spectators, and refined the lowest. DFT tried 2 of its lowest paths, and a lower one may exist. Moves between sites, of the spectators too, are taken to be faster than the step.", "known_errors": ["Against 15 barriers of small molecules on Ru, Rh, Ir and NiAl, derived from measurements (three are those of functionals that match molecular beams, one of them RPBE), the mean absolute error was 0.41 eV (46% of the mean size) in rev-vdW-DF2, 0.50 (55%) in r²SCAN+rVV10, 0.35 (39%) in optB88-vdW and 0.16 (18%) in RPBE. On average rev-vdW-DF2 put the 7 from the gas 0.56 eV (77%) too low, the 5 splittings on the surface 0.29 eV (31%) too low and the 3 recombinations 0.28 eV (22%) too high. In rev-vdW-DF2, 29 differences between them of over 0.2 eV (0.87 on average) were 58% off, and 86% had the right sign. So rev-vdW-DF2 missed our pass mark (0.2 eV and 25%, with differences under 50% off and 85% right in sign). RPBE met it. Trends between faces are barely tested. No measured case had a halogen, a precursor or a large ligand, or was on Mo or a silicide.", "That check is of clean faces. Among spectators only two values were checked, water's binding among O on Ru and CO's barrier to burning among O on Rh (with 0.44 of a layer, against the measured 0.5), and the mean absolute error was 0.18 eV (20% of the mean size) in rev-vdW-DF2, 0.33 (37%) in r²SCAN+rVV10, 0.18 (21%) in optB88-vdW and 0.27 (30%) in RPBE. These are too few for a pass.", "A lower arrangement may exist. A fragment that is no step's reactant has seldom had such a start.", "Of 161 random states and tops on covered faces, a search twice as long from another seed found one lower by over 0.1 eV for 29 (18%), by 1.12 eV at most, and only a higher one for 25. It found one for 1 of the 2 that had none.", "In 14 random cases with no spin in the narrower cells, VASP's r²SCAN+rVV10 gave the saddles' heights over their two ends within 0.008 eV of this program's on average (1.0% of their mean size), and 0.04 eV at worst."], "outcome": "The top is a saddle that was converged on DFT's forces, with a negative curvature along its mode. DFT relaxations from its two sides gave the structures before and after it. Those could stop at 0.05 eV/Å, so either may be a shelf and no true minimum.", "top_above_the_reactants_eV": {"covered": {"rev-vdW-DF2": 1.79, "r²SCAN+rVV10": 1.8, "optB88-vdW": 1.82, "RPBE": 1.72, "range": "0.10 eV, 6% of their mean size (0.03 eV without RPBE)"}, "clean": {"rev-vdW-DF2": 1.39, "r²SCAN+rVV10": 1.47, "optB88-vdW": 1.43, "RPBE": 1.42}}, "top_above_the_products_eV": {"covered": {"rev-vdW-DF2": 1.7, "r²SCAN+rVV10": 1.71, "optB88-vdW": 1.66, "RPBE": 1.52, "range": "0.19 eV, 12% of their mean size (0.05 eV without RPBE)"}, "clean": {"rev-vdW-DF2": 1.57, "r²SCAN+rVV10": 1.77, "optB88-vdW": 1.55, "RPBE": 1.44}}, "reaction_energy_eV": {"covered": {"rev-vdW-DF2": 0.09, "r²SCAN+rVV10": 0.09, "optB88-vdW": 0.16, "RPBE": 0.2, "range": "0.11 eV, 81% of their mean size (0.07 eV without RPBE)", "signs": "agree"}, "clean": {"rev-vdW-DF2": -0.18, "r²SCAN+rVV10": -0.3, "optB88-vdW": -0.12, "RPBE": -0.02}}, "rise_of_the_top_from_the_clean_face_eV": {"rev-vdW-DF2": 0.72, "r²SCAN+rVV10": 0.63, "optB88-vdW": 0.7, "RPBE": 0.68, "range": "0.09 eV, 13% of their mean size (0.09 eV without RPBE)", "signs": "agree"}, "rates": {"about": "By transition-state theory, at kT/h over the highest in free energy of the top and the two sides, with no tunnelling, diffusion or count of equivalent paths. Where two fragments meet, a constant is per site, and is to be multiplied by both coverages. The adsorbate's atoms vibrate harmonically on a rigid slab, with imaginary modes and those under 50 cm⁻¹ raised to that, which understates the entropy of what is loosely bound. They leave out the layer's own vibrations and the entropy of its arrangements.", "°C": [200, 300, 400], "forward": {"rev-vdW-DF2_zero_point_change_to_the_top_eV": -0.18, "rev-vdW-DF2_prefactor_over_the_top_at_300_°C_per_s": "1.6e+13", "log10_rate_constant_per_s": {"rev-vdW-DF2": [-4.0, -0.9, 1.2], "r²SCAN+rVV10": [-4.1, -1.1, 1.1], "optB88-vdW": [-4.4, -1.2, 1.0], "RPBE": [-3.3, -0.3, 1.7], "range": [1.1, 0.9, 0.7], "range_without_RPBE": [0.4, 0.3, 0.2]}}, "backward": {"rev-vdW-DF2_zero_point_change_to_the_top_eV": -0.03, "rev-vdW-DF2_prefactor_over_the_top_at_300_°C_per_s": "5.2e+12", "log10_rate_constant_per_s": {"rev-vdW-DF2": [-5.2, -2.0, 0.2], "r²SCAN+rVV10": [-5.3, -2.1, 0.1], "optB88-vdW": [-4.7, -1.6, 0.5], "RPBE": [-3.3, -0.4, 1.6], "range": [2.0, 1.7, 1.5], "range_without_RPBE": [0.6, 0.5, 0.4]}}}, "in_rev-vdW-DF2": {"apart": {"NH*": "N to 1 Al and 2 Co", "H*": "H to 2 Co", "N*": "N to 2 Al and 2 Co"}, "along_the_path": {"before": {"eV_against_the_top_on_the_structures_mesh": -1.35, "parting_N1–H2_Å": 1.03, "bonded": "N to 2 Al and 2 Co"}, "top": {"eV_against_the_top_on_the_structures_mesh": 0.0, "parting_N1–H2_Å": 1.45, "bonded": "N to 2 Al and 2 Co; H to 1 Co"}, "after": {"eV_against_the_top_on_the_structures_mesh": -1.45, "parting_N1–H2_Å": 3.09, "bonded": "N to 2 Al and 2 Co; H to 2 Co"}}, "at_the_top": {"bonds_to_the_slab_Å": {"N1–Co(s)": [1.79, 1.8], "N1–Al(s)": [2.01, 2.02], "H2–Co(s)": [1.58]}, "bader_charge_e": -1.49, "bader_charges_e": {"N1": -1.56, "H2": 0.07}, "work_function_eV": {"the_layer_alone": 4.66, "with_it": 4.91}, "wavenumbers_cm-1": "1251i 339 349 372 706 1592", "to_the_nearest_spectators_Å": ["N1–Al(l) 3.39", "H2–Cl(l) 3.75", "N1–Al(l) 4.15"], "structure_Å": "N1 0.00 0.00 0.53; H2 -0.67 -0.97 1.38; Al(s) -1.56 1.11 -0.13; Al(s) 1.56 -1.09 -0.15; Co(s) -0.98 -1.37 -0.12; Co(s) 0.97 1.41 0.00; Al(l) 1.79 2.55 1.87; Cl(l) 1.66 -3.03 3.48; Al(l) 3.22 -2.28 1.80"}}, "run_times": ["a search for a fragment's layers with the learned potential PET-MAD (84 atoms): 1,362 s on 16 vCPUs (AMD EPYC).", "anneals by molecular dynamics, and relaxations with a learned potential, and not DFT (76 atoms): 79 s on one shared H100.", "relaxations with a learned potential, and not DFT (76 atoms): 1 s on one shared H100.", "rev-vdW-DF2 relaxation of a slab in our DFT code, 5 runs (76 atoms): 34 to 83 s each on 16 vCPUs (AMD EPYC, Intel Xeon).", "rev-vdW-DF2 single point on a slab in our DFT code, with a search for lower electronic states, 3 runs (76 to 78 atoms): 43 to 440 s each on 16 vCPUs (AMD EPYC, Intel Xeon).", "a search for a fragment's poses with the learned potential PET-MAD (66 atoms): 89 s on 16 vCPUs (AMD EPYC).", "a search for a step's saddles with the learned potential PET-MAD, 2 runs (66 to 78 atoms): 512 to 1,265 s each on 16 vCPUs (AMD EPYC, Intel Xeon).", "a search for a fragment's poses among spectators with the learned potential PET-MAD (78 atoms): 469 s on 16 vCPUs (Intel Xeon).", "rev-vdW-DF2 search for a saddle and its ends in our DFT code, with the learned potential PET-MAD choosing the steps (78 atoms): 924 s on 16 vCPUs (Intel Xeon).", "r²SCAN+rVV10 single point on a slab in our DFT code, with a search for lower electronic states, 2 runs (76 to 78 atoms): 124 to 127 s each on 16 vCPUs (AMD EPYC).", "optB88-vdW single point on a slab in our DFT code, with a search for lower electronic states, 2 runs (76 to 78 atoms): 41 to 55 s each on 16 vCPUs (AMD EPYC).", "RPBE single point on a slab in our DFT code, with a search for lower electronic states, 2 runs (76 to 78 atoms): 39 to 54 s each on 16 vCPUs (AMD EPYC, Intel Xeon).", "rev-vdW-DF2 force constants of an adsorbate by finite differences in our DFT code (78 atoms): 372 s on 16 vCPUs (Intel Xeon)."]}